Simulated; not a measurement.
{"formula": "HfSnCl6", "space_group": "P-31c", "property": "effective masses", "method": {"name": "r²SCAN+rVV10 without spin–orbit coupling or phonons, as the bare bands' conductivity masses, averaged over each edge's carriers at 300 K", "program": "The DFT code and BoltzTraP2 26.3.1"}, "notes": ["A carrier's mass is the harmonic mean over directions.", "The distance to the next band is the least at one k-point, among the states within 0.1 eV of the edge.", "Spin–orbit coupling on its heavy atoms can change the masses markedly.", "Coordinates of k are in the reciprocal axes of the conventional cell.", "The remaining notes are on the crystal's structure and ground state.", "The gap of a halide in r²SCAN+rVV10 is typically 25 to 35% too narrow, by our tests."], "caution": "Some of these results are doubtful; see the notes after them.", "structure": {"cell": {"a": 6.861, "c": 11.44}, "sites": [["Hf", "2c", "1/3", "2/3", 0.25], ["Sn", "2a", 0, 0, 0.25], ["Cl", "12i", 0.0416, 0.3728, 0.1261]], "relaxed_in": "r²SCAN+rVV10", "starting_structure": "a calculated one from the Open Quantum Materials Database"}, "values": {"electron_mass_mₑ": 10, "electron_masses_by_direction_mₑ": {"in the ab plane": 8.1, "along c": 21}, "electron_density_of_states_mass_mₑ": 18, "effective_density_of_conduction_states_at_300_K_per_cm3": 2e+21, "conduction_bottom_at": "near k = (0.17, 0.17, 0.42)", "distance_to_the_next_conduction_band_eV": 0.0, "hole_mass_mₑ": 3.7, "hole_masses_by_direction_mₑ": {"in the ab plane": 4.1, "along c": 3.1}, "hole_density_of_states_mass_mₑ": 7.5, "effective_density_of_valence_states_at_300_K_per_cm3": 5.1e+20, "valence_top_at": "near k = (0.67, −0.33, 0.37)", "distance_to_the_next_valence_band_eV": 0.0}, "ground_state": {"method": "r²SCAN+rVV10", "program": "dft", "energy_above_hull_meV_per_atom": 7, "magnetic_order": "none"}, "notes_on_the_results": {"on_the_method": {"known_error": "We have no test on bands as narrow as its electrons' and holes', whose masses depend strongly on the functional, and whose real carriers often hop as small polarons."}}, "run_times": {"this_property": ["r²SCAN+rVV10 single point with band energies, 5 runs (16 atoms, 32 k-points): from 13 s (bands at 24 k-points) to 47 s (bands at 320 k-points) on 16 vCPUs, summing to 1.9 min.", "r²SCAN+rVV10 single point with band energies (16 atoms, 32 k-points, bands at 2 k-points): 17 s on 4 vCPUs (Intel Xeon).", "BoltzTraP2, band interpolation and Boltzmann transport (16 atoms, 8 bands, 255 irreducible k-points): 4 s on 4 vCPUs (AMD EPYC).", "Together these used 32 vCPU-minutes."]}}